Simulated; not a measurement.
{"formula": "FePd9Ga2", "space_group": "P4/mmm", "property": "magnetocrystalline anisotropy and orbital moments", "method": {"name": "r²SCAN with spin–orbit coupling, in the projected form, by second variation, summed by tetrahedra", "program": "dft", "known_error": "On 20 ferromagnetic metals in our tests, given their measured structures and orders, it had the measured easy direction for 16 and the anisotropy constant within a factor of two for 10, but another order can reverse its sign. r²SCAN has no unique form for spins that can tilt. On 60 random magnets with small cells, in the DFT code but with smearing, older PAW data and coarser k-meshes, the spin–orbit part in its multicollinear form, which we trust less, differed from the projected form's by a median of 21%, and had the other sign for 6. In the projected form, second variation came within 10% of self-consistent runs for 56 of the 58 of those that had both."}, "notes": ["The anisotropy is for 0 K, and includes the dipolar energy. We haven't tested the orbital moments against measurements.", "An element's sites are numbered as they come in the structure.", "The remaining notes are on the crystal's structure and ground state.", "r²SCAN puts the magnetic metals Cr, Fe and Co too low in energy beside many of their compounds, so one that has been made can seem unstable, most of all where that element is among its competing phases.", "r²SCAN can give a metal moments that are too large, or that the real one lacks, and can choose the wrong order."], "caution": "The crystal's structure or ground state is in some doubt; see the notes after the results.", "structure": {"cell": {"a": 3.892, "c": 11.543}, "sites": [["Fe", "1a", 0, 0, 0], ["Pd", "1c", 0.5, 0.5, 0], ["Pd", "2e", 0, 0.5, 0.5], ["Pd", "2h", 0.5, 0.5, 0.332], ["Pd", "4i", 0, 0.5, 0.1641], ["Ga", "2g", 0, 0, 0.3345]], "relaxed_in": "r²SCAN", "starting_structure": "a calculated one, made by putting other elements into a structure from the Materials Project or the Crystallography Open Database and relaxing it with the learned potential PET-OMat"}, "values": {"anisotropy_constant_MJ_per_m3": -0.03, "anisotropy_energy_meV_per_magnetic_atom": -0.033, "easy_plane_at_right_angles_to": "c", "direction_is_clear_of_the_k_point_error": true, "orbital_moments_μB": {"spins along c": {"Fe": 0.056, "Pd1": 0.033, "Pd3": 0.001, "Pd4": 0.021}, "spins along a": {"Fe": 0.058, "Pd1": 0.03, "Pd3": 0.004, "Pd4": 0.021}}}, "ground_state": {"method": "r²SCAN", "program": "dft", "energy_above_hull_meV_per_atom": 44, "magnetic_order": "antiferromagnetic", "kind_of_order_is_decided_in_this_method": false}, "notes_on_the_results": {"notes": ["In the calculated order, spins are parallel out to 11.01 Å, and opposed in all of the Fe–Fe pairs at 11.54 Å and in none at 11.68 Å. The real crystal's pattern can be another.", "Spin–orbit coupling is added to the collinear state by second variation. In r²SCAN the spin moments within atomic spheres are Fe ±3.58, Pd1 ±0.30, Pd3 ±0.06, Pd4 ±0.23 μB. The magnetic atoms are taken to be those of Fe.", "The spins lie in the plane at right angles to c. Along c they cost 0.0333 meV per magnetic atom more, so K = −0.0305 MJ/m³, to within about 0.0071 from the k-points and how they are summed.", "In meV per magnetic atom, the energy along a less that along c is made of +0.092 from spin–orbit coupling in second variation with smearing, −0.016 from removing the smearing and −0.110 from the dipolar fields between the atoms (without a sample's shape). Half the change in each element's spin–orbit energy is Fe −0.040, Pd +0.133, Ga +0.005. That splits what two elements cause together equally between them, and would add up to the first part if second order were exact.", "Orbital moments are means over a site's atoms, projected on orthogonalised (Löwdin) atomic orbitals, in second variation, and positive where parallel to the atom's spin.", "The dipolar part is summed over the spin density of the run without spin–orbit coupling. It leaves out each atom's field on itself, taking an atom to be all the points that lie nearest to it.", "In its projected form, r²SCAN sees the spin density only along the direction that is being tested, so a tilt of the spins away from that direction has no exchange field.", "The finest k-mesh has 1,296 points. The directions' energies are summed on it by tetrahedra, which have no smearing but converge more slowly with the k-mesh. The density, the spin and orbital moments and the elements' shares have a Gaussian smearing of 0.1 eV. The PAW data and the cutoff, of 561 eV, are the defaults of the DFT code.", "The remaining notes are on the crystal's structure and ground state.", "The magnetic order is undecided, since the lowest states are too close to rank with confidence."]}, "run_times": {"this_property": ["r²SCAN single point (24 atoms, 162 k-points, spin-polarised): 31 s on 8 vCPUs (Intel Xeon).", "NumPy and SciPy, dipolar sum over the spin density: 9 s on 8 vCPUs (Intel Xeon).", "r²SCAN single point with force-theorem magnetic anisotropy, continued from the converged state, 2 runs (24 atoms, 162 k-points, spin-polarised): 1.7 min and 5.0 min (1,296-point k-mesh for the non-self-consistent bands) on 8 vCPUs (Intel Xeon).", "Together these used 59 vCPU-minutes."]}}